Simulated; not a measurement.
{"formula": "Y2SnSe4", "space_group": "Fd-3m", "property": "electric field gradients and quadrupole couplings", "method": {"name": "r²SCAN+rVV10", "program": "dft", "known_error": "In our tests on 74 crystals, 83 quadrupole couplings of various elements lay typically 10% from the measured ones, and within 25% four times in five, though small ones can be far off."}, "notes": ["The gradients are for atoms at rest. Vzz is the tensor's principal value of largest size.", "Spin–orbit coupling is left out, which can move the gradients at and beside Sn. In our tests it moved some heavy elements' by next to nothing, and Bi's in Bi₂Se₃ by over half.", "The remaining notes are on the crystal's structure and ground state.", "The gap in r²SCAN+rVV10 is typically 20 to 30% too narrow, by our tests."], "values": {"sites": {"Y": {"Vzz_1e21_V_per_m2": -2.37, "asymmetry": 0.0}, "Sn": {"Vzz_1e21_V_per_m2": 0.0}, "Se": {"Vzz_1e21_V_per_m2": 10.3, "asymmetry": 0.0, "Vzz_axis": "along ⟨111⟩ (towards a neighbouring Sn)"}}}, "structure": {"origin_choice": 2, "cell": {"a": 11.976}, "sites": [["Y", "16c", 0, 0, 0], ["Sn", "8b", 0.375, 0.375, 0.375], ["Se", "32e", 0.2386, 0.2386, 0.2386]], "relaxed_in": "r²SCAN+rVV10", "starting_structure": "a calculated one from the Open Quantum Materials Database"}, "ground_state": {"method": "r²SCAN+rVV10", "program": "dft", "energy_above_hull_meV_per_atom": 84, "magnetic_order": "none"}, "notes_on_the_results": {"notes": ["Among the atoms of Se, Vzz lies along 4 different directions.", "By Löwdin's projections, Se's p orbital along the axis of Vzz holds 1.46 electrons, and the two across it 1.64 each on average. These counts move charge from anions to cations, so they compare only between sites with like neighbours, and to about 0.03 electron. In our tests an imbalance of under 0.2 electron followed the gradient poorly."]}, "run_times": {"this_property": ["r²SCAN+rVV10 single point with electric field gradients (14 atoms, 5×5×5 k-mesh): 22 s on 4 vCPUs (AMD EPYC).", "r²SCAN+rVV10 single point (14 atoms, 5×5×5 k-mesh): 61 s on 4 vCPUs (Intel Xeon).", "Together these used 5.5 vCPU-minutes."]}}